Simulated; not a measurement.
{"formula": "Sr6ZrO8", "space_group": "Fm-3m", "property": "point defect", "of": {"defect": "O vacancy", "site": ["O", "24e", 0.211, 0, 0]}, "method": {"name": "HSE06 supercell at one k-point, with the atoms held where r²SCAN left them after a search in PBEsol, and corrected for its size", "program": "VASP 6.6.1, with our DFT code for the band gap and the permittivities, and pydefect 0.10.1 for the correction", "known_error": "Seven anion vacancies' levels were 0.5 eV from measured ones on average."}, "notes": ["The remaining notes are on the crystal's structure and ground state.", "The gap in r²SCAN is typically 20 to 30% too narrow, by our tests."], "caution": "Some of these results are doubtful; see the notes after them.", "structure": {"cell": {"a": 10.145}, "sites": [["Sr", "24d", 0, 0.25, 0.25], ["Zr", "4a", 0, 0, 0], ["O", "8c", 0.25, 0.25, 0.25], ["O", "24e", 0.211, 0, 0]], "relaxed_in": "r²SCAN", "starting_structure": "a calculated one from the Alexandria database"}, "values": {"host_band_gap_eV": 5.3, "stable_charges": [2, 1, 0], "further_charges_may_be_stable": true, "transition_levels": [{"charges": "+2/+1", "above_valence_band_eV": 2.77, "below_conduction_band_eV": 2.53}, {"charges": "+1/0", "above_valence_band_eV": 4.12, "below_conduction_band_eV": 1.18}]}, "ground_state": {"method": "r²SCAN", "program": "our DFT code", "energy_above_hull_meV_per_atom": 19, "magnetic_order": "none"}, "notes_on_the_results": {"notes": ["Charges from +2 to 0 were calculated, in a supercell of 60 atoms whose images lie 10.1 Å apart. There, at one mean-value k-point, away from Γ, VASP relaxed six defect structures with PBEsol, and then, with r²SCAN, the best at each charge that the defect held. A relaxation stops, often at its first step in the second functional, once it is predicted to gain under 4 meV more in the first or 8 meV in the second, and that gain is counted. One that runs out of steps may have up to 50 meV left. The size correction (after Kumagai and Oba) uses a static permittivity of 13.7. Of two sites it is on the one that is lowest at a charge of +2, by 1.29 eV in PBEsol. Its other charges were started only there, and on another site its levels may differ.", "VASP then ran HSE06 on three of the defect's structures and on the perfect cell, with the atoms held. Those are the states that were stable in r²SCAN or might become so, and the hybrid hasn't tested any other charge. The valence-band top is the perfect cell's highest level, moved by r²SCAN's step from its k-point to the true top, and the gap of 5.3 eV is HSE06's by our DFT code.", "As the Fermi level rises through the gap, the defect's charge goes from +2 to +1, then 0. (+2/+1) lies 2.77 eV above the valence-band top and 2.53 eV below the conduction-band bottom. (+1/0) lies 4.12 eV above the valence-band top and 1.18 eV below the conduction-band bottom. No negative state was found to be stable in the gap.", "Counting from the valence-band top, the study from r²SCAN's energies, in the same gap, has (+2/+1) at 2.73 eV; (+1/0) at 4.18 eV.", "At a charge of +2, its nearest Zr (at first 2.14 Å away) moves about 0.3 Å outwards, and its 4 nearest Sr (at first 2.57 Å away) move about 0.2 Å outwards. At a charge of +1, with one unpaired electron and 67% of the atoms' spin on one Zr and four Sr, its nearest Zr (at first 2.14 Å away) moves about 0.2 Å outwards, and its 4 nearest Sr (at first 2.57 Å away) move about 0.1 Å outwards. At a charge of 0, its nearest Zr (at first 2.14 Å away) moves about 0.1 Å outwards, and its 4 nearest Sr (at first 2.57 Å away) move about 0.05 Å outwards.", "No run was made at a negative charge, since the search stops where PBEsol shows no level of the defect's own for more electrons, so such a state isn't ruled out.", "HSE06 often makes so wide a gap too narrow, by a few tenths of an eV or, in the widest, by over 2 eV, so levels may lie further from one edge or both than is given, and one just inside the true gap may be missed."]}, "run_times": {"this_property": ["Our DFT code, r²SCAN single point (15 atoms, 4×4×4 k-mesh): 7 s on 4 vCPUs (Intel Xeon 6975P-C).", "Our DFT code, HSE06 single point with band energies (15 atoms, 3×3×3 k-mesh, bands at 1 k-point): 19 s on 16 vCPUs (AMD EPYC).", "Our DFT code, r²SCAN single point with band energies (15 atoms, 4×4×4 k-mesh, bands at 4 k-points): 6 s on 4 vCPUs (Intel Xeon).", "Our DFT code, r²SCAN DFPT Γ-point phonons, permittivity and Born charges with their ground state (15 atoms, 4×4×4 k-mesh, further k-points of its own for the field's response): 73 s on 4 vCPUs (AMD EPYC 9R45).", "pydefect, finite-size charge corrections, 8 runs: 2 to 3 s each on 4 vCPUs, summing to 17 s.", "Its runs, timed or not, include those on the perfect crystal, and the semilocal search for the defect's structures."]}}